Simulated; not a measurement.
{"fragment": "N", "formula": "N", "covered_by": "dmpd*, 2 in the cell, or 1.3 a nm²", "abbreviations": {"dmpd": "2,4-dimethylpentadienyl, C7H11"}, "face": "Ru(0001)", "about": "Part of a network of reactions for the thermal atomic layer deposition of Ru on itself. The slab was cut from the crystal at rev-vdW-DF2's lattice (a = 2.711, c = 4.276 Å), and is 6.4 Å thick, with its lowest 50% of atoms held. In rev-vdW-DF2's tests of this slab with Cl, CO and an adatom, a finer k-mesh than the energies' moved an energy of adsorption by up to 0.01 eV (0.5%), a wider cell (where the site was the same) by 0.01 eV (0.6%), and more held layers by 0.07 eV (3.3%), where the percentages are of those energies' mean size.", "method": "Plane-wave PAW DFT in our DFT code. rev-vdW-DF2 made the structures and vibrations, from starts that learned potentials proposed, and r²SCAN+rVV10, optB88-vdW and RPBE are single points on those structures. optB88-vdW is close kin to rev-vdW-DF2, so their agreement shows little. RPBE has no dispersion, so it binds large fragments too weakly, to the slab and to each other. A star marks what is adsorbed. Energies are electronic, with no zero-point energy unless they say so. PET-MAD ran with D3 dispersion. The slab is Ru100, with its lowest 50 atoms held, in a cell of 1.59 nm² by 25 Å, with a dipole correction. Its k-mesh is 2×2 shifted for structures and 3×3 shifted for energies, which are extrapolated from a Gaussian smearing of 0.2 eV. Each energy had a search for lower electronic states. rev-vdW-DF2's also tested for a magnet, and the other methods have spin only where it found one. In a bond or a structure the slab's atoms are marked (s) and the layer's (l), and z is from the slab's highest atom under the layer alone. Atoms count as bonded within 1.22 times the sum of their covalent radii plus 0.1 Å, and hollows of different stacking aren't told apart. Wavenumbers are with the slab held still, so by the reduced mass the stretch of a bond to one of its atoms is too low, by up to about half where that atom is much the lighter. The layer is held still too, so the stretch of a heavy atom's bond to one of its light atoms can be several times too low. The layer's copies are spectators, and whatever the equation names is added to them. Every structure has that same count, which stay whole on the slab but are arranged anew, and its energy is taken against the layer alone, as its own search arranged it, which needn't be the lowest way. What is added can squeeze the spectators into the rest of a small cell, which can cost more than on a wide face at this coverage. Only a metal atom that is added, bare or in a complex, may bond to spectators, and not if one of its ligands is their like. Any other bond to one counts as another species, and so as another step. Whether such a layer would form, or last at a process's temperature, isn't tested here.", "the_layer_alone_in_rev-vdW-DF2": {"copies_by_their_bonds": {"C to 1 Ru (×3); C to 3 Ru (×2); H to 1 Ru": 2}}, "known_errors": ["Against 9 binding energies of H, O and small molecules on Ru, Rh and Ir, derived from measurements, the mean absolute error was 0.33 eV (29% of the mean size) in rev-vdW-DF2, 0.49 (43%) in r²SCAN+rVV10, 0.33 (29%) in optB88-vdW and 0.29 (25%) in RPBE. In rev-vdW-DF2, all of them were too strong. RPBE's error is mostly that of NH₃ and two alkanes, which it binds too weakly or not at all. In rev-vdW-DF2, 7 differences between them of over 0.2 eV (0.61 on average) were 25% off, and 100% had the right sign. So rev-vdW-DF2 missed our pass mark (0.2 eV and 25%, with differences under 50% off and 85% right in sign). Trends between faces are barely tested. No measured case had a halogen, a precursor or a large ligand, or was on Mo or a compound.", "That check is of clean faces. Among spectators only two values were checked, water's binding among O on Ru and CO's barrier to burning among O on Rh (with 0.44 of a layer, against the measured 0.5), and the mean absolute error was 0.18 eV (20% of the mean size) in rev-vdW-DF2, 0.33 (37%) in r²SCAN+rVV10, 0.18 (21%) in optB88-vdW and 0.27 (30%) in RPBE. These are too few for a pass.", "A lower arrangement may exist. A fragment that is no step's reactant has seldom had such a start.", "Of 161 random states and tops on covered faces, a search twice as long from another seed found one lower by over 0.1 eV for 29 (18%), by 1.12 eV at most, and only a higher one for 25. It found one for 1 of the 2 that had none.", "In 14 random cases with no spin in the narrower cells, VASP's r²SCAN+rVV10 gave the saddles' heights over their two ends within 0.008 eV of this program's on average (1.0% of their mean size), and 0.04 eV at worst."], "search": "The learned potential PET-MAD relaxed 73 starts, and then 32 changes to the lowest. Some were set aside, as a spectator broke up (8 starts). Another learned potential relaxed the lowest again. DFT relaxed 4 of the proposed structures.", "reaction": "NH3(g) → N* + 1.5 H2(g)", "its_energy_eV": {"covered": {"rev-vdW-DF2": -0.4, "r²SCAN+rVV10": -0.39, "optB88-vdW": -0.41, "RPBE": 0.04, "range": "0.45 eV, 145% of their mean size (0.02 eV without RPBE)", "signs": "differ, but only by RPBE's"}, "clean": {"rev-vdW-DF2": -0.37, "r²SCAN+rVV10": -0.38, "optB88-vdW": -0.38, "RPBE": 0.05}}, "rise_from_the_clean_face_eV": {"rev-vdW-DF2": -0.03, "r²SCAN+rVV10": -0.01, "optB88-vdW": -0.03, "RPBE": -0.02, "range": "0.02 eV, of values near zero (0.02 eV without RPBE)", "signs": "too near zero to tell"}, "in_rev-vdW-DF2": {"bonded": "N to 3 Ru", "bonded_on_the_clean_face": "N to 3 Ru", "bonds_to_the_slab_Å": {"N1–Ru(s)": [1.92, 1.92, 1.92]}, "bader_charge_e": -0.89, "work_function_eV": {"the_layer_alone": 3.85, "with_it": 3.88}, "wavenumbers_cm-1": "471 475 540", "to_the_nearest_spectators_Å": ["N1–H(l) 4.06", "N1–H(l) 4.74"], "structure_Å": "N1 0.00 0.00 0.93; Ru(s) -1.42 -0.82 -0.07; Ru(s) 1.42 -0.82 -0.07; Ru(s) 0.01 1.64 -0.06; H(l) -0.01 -3.89 2.10; H(l) 3.32 -2.87 2.71"}, "notes": ["Some of the clean face's values are from a cell of another width."], "run_times": ["a search for a fragment's layers with the learned potential PET-MAD (244 atoms): 5,777 s on 16 vCPUs (AMD EPYC).", "anneals by molecular dynamics, and relaxations with a learned potential, and not DFT (136 atoms): 109 s on one shared H100.", "relaxations with a learned potential, and not DFT, 2 runs (136 to 137 atoms): 1 to 2 s each on one shared H100.", "rev-vdW-DF2 relaxation of a slab in our DFT code, 8 runs (136 to 137 atoms): 282 to 555 s each on 16 vCPUs (AMD EPYC, Intel Xeon).", "rev-vdW-DF2 single point on a slab in our DFT code, with a search for lower electronic states, 4 runs (136 to 137 atoms): 92 to 1,714 s each on 16 vCPUs (AMD EPYC, Intel Xeon).", "a search for a fragment's poses with the learned potential PET-MAD (101 atoms): 87 s on 16 vCPUs (Intel Xeon).", "a search for a fragment's poses among spectators with the learned potential PET-MAD (137 atoms): 305 s on 16 vCPUs (Intel Xeon).", "r²SCAN+rVV10 single point on a slab in our DFT code, with a search for lower electronic states, 2 runs (136 to 137 atoms): 361 to 489 s each on 16 vCPUs (AMD EPYC).", "optB88-vdW single point on a slab in our DFT code, with a search for lower electronic states, 2 runs (136 to 137 atoms): 145 to 223 s each on 16 vCPUs (AMD EPYC, Intel Xeon).", "RPBE single point on a slab in our DFT code, with a search for lower electronic states, 2 runs (136 to 137 atoms): 117 to 223 s each on 16 vCPUs (AMD EPYC, Intel Xeon).", "rev-vdW-DF2 force constants of an adsorbate by finite differences in our DFT code (137 atoms): 356 s on 16 vCPUs (Intel Xeon)."]}